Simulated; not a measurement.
{"material": "β-Al₁.₂₅In₀.₅Ga₀.₂₅O₃/β-Al₀.₅In₀.₂₅Ga₁.₂₅O₃ on β-Al₀.₅In₀.₂₅Ga₁.₂₅O₃(010)", "family": "junctions of β-Ga₂O₃'s alloys", "design": {"substrate": "beta-Al0.5In0.25Ga1.25O3", "face": "010", "first": "beta-Al1.25In0.5Ga0.25O3", "second": "beta-Al0.5In0.25Ga1.25O3"}, "junction": "β-Al₁.₂₅In₀.₅Ga₀.₂₅O₃/β-Al₀.₅In₀.₂₅Ga₁.₂₅O₃ on β-Al₀.₅In₀.₂₅Ga₁.₂₅O₃(010)", "structure": "β-gallia", "substrate": "β-Al₀.₅In₀.₂₅Ga₁.₂₅O₃", "face": "(010)", "method": {"program": "dft", "version": "0.2.0 for most permittivities and relaxations of superlattices", "settings": "PAW at 520 eV. Each layer is relaxed in r²SCAN as a strained bulk crystal. Its band edges are those of a dielectric-dependent hybrid, which is PBE0 with its share of exact exchange set once to the inverse of the layer's electronic permittivity in r²SCAN. r²SCAN adds the shifts from a finer k-mesh and from spin–orbit coupling. The potentials at the atoms of an r²SCAN superlattice line up the two layers, whose middles are held while the interfaces relax, and the barriers are the mean of its two interfaces'."}, "check_against_measurements": {"summary": "The barrier for electrons was compared with 10 measured junctions of β-(Al,Ga)₂O₃ on β-Ga₂O₃ (Bhuiyan et al., 2020, 2021 and 2023; Wakabayashi et al., 2018), each a valence offset from photoemission plus measured gaps, with up to 52% Al, which was rounded to eighths. Its mean error was 0.07 eV in a value and 0.12 eV in a change between two junctions, but nine of the ten come from one laboratory and are uncertain by 0.15 to 0.2 eV, and four are on (100), which isn't offered here since its calculated value depends by up to 0.2 eV on where the alloy's cell is cut. The barrier for holes, on which the type of alignment rests, failed its check, and the face's effect, alloys with In or more Al, other substrates and the gaps are unchecked.", "properties": {"barrier for electrons": {"bar": "met", "least_change_taken_as_resolved": "0.2 eV"}}, "failed": {"barrier for holes": "an error in a change of 0.133 eV, against a bar of 0.06 and 0.125 for predicting no change"}}, "warnings": "An alloy is one small ordered cell, the interfaces are undoped, and the atoms don't vibrate. Whether a layer could be grown, or would relax its strain, separate or take another structure, is untested.", "definitions": "The barrier for electrons is the second layer's conduction edge less the first's, and that for holes is the first's valence edge less the second's. Of the four methods, the last is the result, and the only one that the check against measurements speaks of. The substrate only sets the lattice in the plane. Strain is positive under tension, against a lattice that in an alloy is interpolated linearly between calculated ones.", "barriers_from_the_first_layer_into_the_second_eV": {"r²SCAN": {"electrons": -0.189, "holes": -0.046}, "HSE06": {"electrons": -0.131, "holes": -0.072}, "dielectric-dependent hybrid": {"electrons": -0.206, "holes": -0.236}, "that hybrid with spin–orbit coupling": {"electrons": -0.206, "holes": -0.236}}, "calculated_alignment": "straddling (type I)", "layers": [{"material": "β-Al₁.₂₅In₀.₅Ga₀.₂₅O₃", "is_an_ordered_model_of_an_alloy": true, "strains_along_the_cell_vectors_in_the_plane_percent": [0.31, -0.12], "principal_strains_in_the_plane_percent": [-0.41, 0.43], "strain_along_the_growth_percent": 0.46, "mean_bonds_A": {"In–O": 2.138, "Al–O": 1.975, "Al–O in tetrahedra": 1.784, "Ga–O in tetrahedra": 1.825}, "electronic_permittivity_r2scan": 3.33, "share_of_exact_exchange": 0.301, "orbitals_of_the_edges_r2scan": {"valence": {"O 2p": 0.969, "Al 3p": 0.019}, "conduction": {"O 2s": 0.272, "O 2p": 0.115, "In 5s": 0.267, "In 5p": 0.021, "Al 3s": 0.173, "Al 3p": 0.009, "Ga 4s": 0.142}}, "gap_eV": {"r²SCAN": 3.261, "HSE06": 4.332, "dielectric-dependent hybrid": 5.575, "that hybrid with spin–orbit coupling": 5.577}, "structure_before_relaxing_A": {"symbols": ["O", "O", "O", "O", "O", "O", "O", "O", "O", "O", "O", "O", "In", "In", "Al", "Al", "Al", "Al", "Al", "Ga"], "cell": [[5.814, 0.0, 0.0], [-2.852713, 11.989287, 0.0], [0.0, 0.0, 3.051761]], "positions": [[0.168842, 1.978232, 0.0], [2.779763, 2.074147, 0.0], [0.079252, 5.946686, 0.0], [2.882035, 6.042601, 0.0], [0.181524, 9.91514, 0.0], [2.792444, 10.011055, 0.0], [4.308391, 0.047957, 1.52588], [1.607881, 3.920497, 1.52588], [4.218801, 4.016411, 1.52588], [-1.257514, 7.972876, 1.52588], [1.353406, 8.06879, 1.52588], [-1.347104, 11.94133, 1.52588], [3.018482, 4.076358, 0.0], [-0.057195, 7.912929, 0.0], [1.369162, 1.918286, 1.52588], [1.592125, 10.071001, 1.52588], [4.365386, 1.079036, 0.0], [-1.404099, 10.910251, 0.0], [0.022258, 4.915608, 1.52588], [2.939029, 7.073679, 1.52588]]}, "structure_after_relaxing_A": {"symbols": ["O", "O", "O", "O", "O", "O", "O", "O", "O", "O", "O", "O", "In", "In", "Al", "Al", "Al", "Al", "Al", "Ga"], "cell": [[5.814, 0.0, 0.0], [-2.852713, 11.989287, 0.0], [0.0, 0.0, 3.066079]], "positions": [[0.15569, 1.751031, 0.0], [2.73781, 1.855036, 0.0], [0.111163, 5.748668, 0.0], [2.839334, 6.156309, 0.0], [0.220652, 10.139079, 0.0], [2.793232, 10.243998, 0.0], [4.320418, 0.114166, 1.53304], [1.427732, 3.70949, 1.53304], [4.347372, 3.974724, 1.53304], [-1.339496, 8.087081, 1.53304], [1.502512, 8.306429, 1.53304], [-1.368802, 11.884297, 1.53304], [2.952997, 4.006779, 0.0], [0.035347, 7.94525, 0.0], [1.29917, 1.734338, 1.53304], [1.639493, 10.268427, 1.53304], [4.346973, 1.003498, 0.0], [-1.39159, 10.982185, 0.0], [0.037476, 4.822029, 1.53304], [2.945384, 7.160057, 1.53304]]}}, {"material": "β-Al₀.₅In₀.₂₅Ga₁.₂₅O₃", "is_an_ordered_model_of_an_alloy": true, "strains_along_the_cell_vectors_in_the_plane_percent": [0.0, 0.0], "principal_strains_in_the_plane_percent": [0.0, 0.0], "strain_along_the_growth_percent": -0.26, "mean_bonds_A": {"In–O": 2.133, "Ga–O": 1.997, "Al–O": 1.956, "Ga–O in tetrahedra": 1.845}, "electronic_permittivity_r2scan": 3.59, "share_of_exact_exchange": 0.278, "orbitals_of_the_edges_r2scan": {"valence": {"O 2p": 0.983, "Ga 3d": 0.01}, "conduction": {"O 2s": 0.294, "O 2p": 0.065, "In 5s": 0.135, "Ga 4s": 0.416, "Ga 4p": 0.007, "Al 3s": 0.076}}, "gap_eV": {"r²SCAN": 3.026, "HSE06": 4.128, "dielectric-dependent hybrid": 5.133, "that hybrid with spin–orbit coupling": 5.135}, "structure_before_relaxing_A": {"symbols": ["O", "O", "O", "O", "O", "O", "O", "O", "O", "O", "O", "O", "In", "Ga", "Al", "Al", "Ga", "Ga", "Ga", "Ga"], "cell": [[5.814, 0.0, 0.0], [-2.852713, 11.989287, 0.0], [0.0, 0.0, 3.054]], "positions": [[0.168842, 1.978232, 0.0], [2.779763, 2.074147, 0.0], [0.079252, 5.946686, 0.0], [2.882035, 6.042601, 0.0], [0.181524, 9.91514, 0.0], [2.792444, 10.011055, 0.0], [4.308391, 0.047957, 1.527], [1.607881, 3.920497, 1.527], [4.218801, 4.016411, 1.527], [-1.257514, 7.972876, 1.527], [1.353406, 8.06879, 1.527], [-1.347104, 11.94133, 1.527], [3.018482, 4.076358, 0.0], [-0.057195, 7.912929, 0.0], [1.369162, 1.918286, 1.527], [1.592125, 10.071001, 1.527], [4.365386, 1.079036, 0.0], [-1.404099, 10.910251, 0.0], [0.022258, 4.915608, 1.527], [2.939029, 7.073679, 1.527]]}, "structure_after_relaxing_A": {"symbols": ["O", "O", "O", "O", "O", "O", "O", "O", "O", "O", "O", "O", "In", "Ga", "Al", "Al", "Ga", "Ga", "Ga", "Ga"], "cell": [[5.814, 0.0, 0.0], [-2.852713, 11.989287, 0.0], [0.0, 0.0, 3.045912]], "positions": [[0.172324, 1.80546, 0.0], [2.689821, 1.903911, 0.0], [0.147799, 6.020946, 0.0], [2.925461, 6.211402, 0.0], [0.210551, 9.965958, 0.0], [2.737432, 10.048423, 0.0], [4.296041, -0.041287, 1.522956], [1.470456, 3.772472, 1.522956], [4.379164, 3.9762, 1.522956], [-1.200866, 8.04563, 1.522956], [1.384068, 8.200569, 1.522956], [-1.391651, 11.920697, 1.522956], [2.981441, 4.074478, 0.0], [-0.000497, 7.982445, 0.0], [1.304822, 1.783593, 1.522956], [1.573304, 10.115586, 1.522956], [4.331467, 0.992159, 0.0], [-1.431858, 10.891404, 0.0], [0.059233, 4.983225, 1.522956], [2.974358, 7.239599, 1.522956]]}}], "superlattice": {"thicknesses_A": {"β-Al₀.₅In₀.₂₅Ga₁.₂₅O₃": 10.7, "β-Al₁.₂₅In₀.₅Ga₀.₂₅O₃": 10.7}, "atoms_held": [2, 5, 9, 12, 16, 19, 22, 25, 29, 32, 36, 39, 44, 47, 50, 53, 58, 61, 64, 67, 71, 74, 78, 81, 85, 88, 93, 96, 100, 103, 107, 110, 113, 116, 121, 124, 127, 130, 135, 138], "structure_before_relaxing_A": {"symbols": ["O", "O", "O", "O", "O", "O", "O", "O", "O", "O", "O", "O", "O", "O", "O", "O", "O", "O", "O", "O", "O", "O", "O", "O", "O", "O", "O", "O", "O", "O", "O", "O", "O", "O", "O", "O", "O", "O", "O", "O", "O", "O", "In", "In", "In", "In", "Ga", "Ga", "Ga", "Al", "Al", "Al", "Al", "Al", "Al", "Al", "Ga", "Ga", "Ga", "Ga", "Ga", "Ga", "Ga", "Ga", "Ga", "Ga", "Ga", "Ga", "Ga", "Ga", "O", "O", "O", "O", "O", "O", "O", "O", "O", "O", "O", "O", "O", "O", "O", "O", "O", "O", "O", "O", "O", "O", "O", "O", "O", "O", "O", "O", "O", "O", "O", "O", "O", "O", "O", "O", "O", "O", "O", "O", "O", "O", "In", "In", "In", "In", "In", "In", "In", "Al", "Al", "Al", "Al", "Al", "Al", "Al", "Al", "Al", "Al", "Al", "Al", "Al", "Al", "Al", "Al", "Al", "Al", "Ga", "Ga", "Ga"], "cell": [[5.814, 0.0, 0.0], [-2.852713, 11.989287, 0.0], [0.0, 0.0, 21.391968]], "positions": [[0.172324, 1.80546, 0.0], [0.172324, 1.80546, 3.045912], [0.172324, 1.80546, 6.091824], [0.172324, 1.80546, 9.137736], [2.689821, 1.903911, 3.045912], [2.689821, 1.903911, 6.091824], [2.689821, 1.903911, 9.137736], [0.147799, 6.020946, 0.0], [0.147799, 6.020946, 3.045912], [0.147799, 6.020946, 6.091824], [0.147799, 6.020946, 9.137736], [2.925461, 6.211402, 3.045912], [2.925461, 6.211402, 6.091824], [2.925461, 6.211402, 9.137736], [0.210551, 9.965958, 0.0], [0.210551, 9.965958, 3.045912], [0.210551, 9.965958, 6.091824], [0.210551, 9.965958, 9.137736], [2.737432, 10.048423, 3.045912], [2.737432, 10.048423, 6.091824], [2.737432, 10.048423, 9.137736], [1.443328, 11.948, 1.522956], [1.443328, 11.948, 4.568868], [1.443328, 11.948, 7.61478], [1.470456, 3.772472, 1.522956], [1.470456, 3.772472, 4.568868], [1.470456, 3.772472, 7.61478], [1.470456, 3.772472, 10.660692], [4.379164, 3.9762, 1.522956], [4.379164, 3.9762, 4.568868], [4.379164, 3.9762, 7.61478], [-1.200866, 8.04563, 1.522956], [-1.200866, 8.04563, 4.568868], [-1.200866, 8.04563, 7.61478], [-1.200866, 8.04563, 10.660692], [1.384068, 8.200569, 1.522956], [1.384068, 8.200569, 4.568868], [1.384068, 8.200569, 7.61478], [-1.391651, 11.920697, 1.522956], [-1.391651, 11.920697, 4.568868], [-1.391651, 11.920697, 7.61478], [-1.391651, 11.920697, 10.660692], [2.981441, 4.074478, 0.0], [2.981441, 4.074478, 3.045912], [2.981441, 4.074478, 6.091824], [2.981441, 4.074478, 9.137736], [-0.000497, 7.982445, 3.045912], [-0.000497, 7.982445, 6.091824], [-0.000497, 7.982445, 9.137736], [1.304822, 1.783593, 1.522956], [1.304822, 1.783593, 4.568868], [1.304822, 1.783593, 7.61478], [1.573304, 10.115586, 1.522956], [1.573304, 10.115586, 4.568868], [1.573304, 10.115586, 7.61478], [1.573304, 10.115586, 10.660692], [4.331467, 0.992159, 0.0], [4.331467, 0.992159, 3.045912], [4.331467, 0.992159, 6.091824], [4.331467, 0.992159, 9.137736], [-1.431858, 10.891404, 3.045912], [-1.431858, 10.891404, 6.091824], [-1.431858, 10.891404, 9.137736], [0.059233, 4.983225, 1.522956], [0.059233, 4.983225, 4.568868], [0.059233, 4.983225, 7.61478], [2.974358, 7.239599, 1.522956], [2.974358, 7.239599, 4.568868], [2.974358, 7.239599, 7.61478], [2.974358, 7.239599, 10.660692], [0.15569, 1.751031, 12.193731], [0.15569, 1.751031, 15.25981], [0.15569, 1.751031, 18.325889], [2.73781, 1.855036, 12.193731], [2.73781, 1.855036, 15.25981], [2.73781, 1.855036, 18.325889], [2.73781, 1.855036, -0.0], [0.111163, 5.748668, 12.193731], [0.111163, 5.748668, 15.25981], [0.111163, 5.748668, 18.325889], [2.839334, 6.156309, 12.193731], [2.839334, 6.156309, 15.25981], [2.839334, 6.156309, 18.325889], [2.839334, 6.156309, -0.0], [0.220652, 10.139079, 12.193731], [0.220652, 10.139079, 15.25981], [0.220652, 10.139079, 18.325889], [2.793232, 10.243998, 12.193731], [2.793232, 10.243998, 15.25981], [2.793232, 10.243998, 18.325889], [2.793232, 10.243998, -0.0], [4.320418, 0.114166, 10.660692], [4.320418, 0.114166, 13.726771], [4.320418, 0.114166, 16.79285], [4.320418, 0.114166, 19.858929], [1.427732, 3.70949, 13.726771], [1.427732, 3.70949, 16.79285], [1.427732, 3.70949, 19.858929], [4.347372, 3.974724, 10.660692], [4.347372, 3.974724, 13.726771], [4.347372, 3.974724, 16.79285], [4.347372, 3.974724, 19.858929], [-1.339496, 8.087081, 13.726771], [-1.339496, 8.087081, 16.79285], [-1.339496, 8.087081, 19.858929], [1.502512, 8.306429, 10.660692], [1.502512, 8.306429, 13.726771], [1.502512, 8.306429, 16.79285], [1.502512, 8.306429, 19.858929], [-1.368802, 11.884297, 13.726771], [-1.368802, 11.884297, 16.79285], [-1.368802, 11.884297, 19.858929], [2.952997, 4.006779, 12.193731], [2.952997, 4.006779, 15.25981], [2.952997, 4.006779, 18.325889], [0.035347, 7.94525, 12.193731], [0.035347, 7.94525, 15.25981], [0.035347, 7.94525, 18.325889], [0.035347, 7.94525, -0.0], [1.29917, 1.734338, 10.660692], [1.29917, 1.734338, 13.726771], [1.29917, 1.734338, 16.79285], [1.29917, 1.734338, 19.858929], [1.639493, 10.268427, 13.726771], [1.639493, 10.268427, 16.79285], [1.639493, 10.268427, 19.858929], [4.346973, 1.003498, 12.193731], [4.346973, 1.003498, 15.25981], [4.346973, 1.003498, 18.325889], [-1.39159, 10.982185, 12.193731], [-1.39159, 10.982185, 15.25981], [-1.39159, 10.982185, 18.325889], [-1.39159, 10.982185, -0.0], [0.037476, 4.822029, 10.660692], [0.037476, 4.822029, 13.726771], [0.037476, 4.822029, 16.79285], [0.037476, 4.822029, 19.858929], [2.945384, 7.160057, 13.726771], [2.945384, 7.160057, 16.79285], [2.945384, 7.160057, 19.858929]]}, "structure_after_relaxing_A": {"symbols": ["O", "O", "O", "O", "O", "O", "O", "O", "O", "O", "O", "O", "O", "O", "O", "O", "O", "O", "O", "O", "O", "O", "O", "O", "O", "O", "O", "O", "O", "O", "O", "O", "O", "O", "O", "O", "O", "O", "O", "O", "O", "O", "In", "In", "In", "In", "Ga", "Ga", "Ga", "Al", "Al", "Al", "Al", "Al", "Al", "Al", "Ga", "Ga", "Ga", "Ga", "Ga", "Ga", "Ga", "Ga", "Ga", "Ga", "Ga", "Ga", "Ga", "Ga", "O", "O", "O", "O", "O", "O", "O", "O", "O", "O", "O", "O", "O", "O", "O", "O", "O", "O", "O", "O", "O", "O", "O", "O", "O", "O", "O", "O", "O", "O", "O", "O", "O", "O", "O", "O", "O", "O", "O", "O", "O", "O", "In", "In", "In", "In", "In", "In", "In", "Al", "Al", "Al", "Al", "Al", "Al", "Al", "Al", "Al", "Al", "Al", "Al", "Al", "Al", "Al", "Al", "Al", "Al", "Ga", "Ga", "Ga"], "cell": [[5.814, 0.0, 0.0], [-2.852713, 11.989287, 0.0], [0.0, 0.0, 21.391968]], "positions": [[0.187507, 1.80292, -0.018147], [0.181543, 1.805388, 3.042771], [0.172324, 1.80546, 6.091824], [0.18366, 1.797751, 9.147945], [2.686558, 1.887798, 3.052837], [2.689821, 1.903911, 6.091824], [2.690738, 1.895845, 9.146845], [0.133528, 5.812605, -0.116066], [0.129918, 5.99888, 3.008362], [0.147799, 6.020946, 6.091824], [0.139033, 5.962688, 9.246167], [2.888313, 6.16606, 3.085198], [2.925461, 6.211402, 6.091824], [2.888203, 6.170973, 9.095848], [0.207647, 10.115796, 0.006064], [0.218345, 9.987083, 3.060428], [0.210551, 9.965958, 6.091824], [0.219714, 9.995825, 9.127198], [2.739148, 10.095669, 3.051868], [2.737432, 10.048423, 6.091824], [2.733066, 10.124566, 9.14303], [1.453587, 11.996931, 1.521615], [1.443328, 11.948, 4.568868], [1.440306, 11.966272, 7.620512], [1.475894, 3.738231, 1.520324], [1.470456, 3.772472, 4.568868], [1.468936, 3.773848, 7.617423], [1.43594, 3.761436, 10.670925], [4.351166, 3.933915, 1.507348], [4.379164, 3.9762, 4.568868], [4.383279, 3.988417, 7.616172], [-1.276317, 8.073065, 1.681341], [-1.200866, 8.04563, 4.568868], [-1.191022, 8.022484, 7.600483], [-1.270078, 8.077059, 10.504376], [1.432669, 8.246079, 1.609589], [1.384068, 8.200569, 4.568868], [1.391943, 8.203377, 7.618424], [-1.386983, 11.905933, 1.471046], [-1.391651, 11.920697, 4.568868], [-1.387457, 11.92567, 7.615612], [-1.378301, 11.907338, 10.720078], [2.95419, 4.052005, -0.020423], [2.97926, 4.043095, 3.048506], [2.981441, 4.074478, 6.091824], [2.982198, 4.045731, 9.142982], [0.01115, 7.997012, 3.093381], [-0.000497, 7.982445, 6.091824], [0.021444, 7.988625, 9.094835], [1.309741, 1.761834, 1.514257], [1.304822, 1.783593, 4.568868], [1.302982, 1.783342, 7.612099], [1.608751, 10.179555, 1.514269], [1.573304, 10.115586, 4.568868], [1.574344, 10.139299, 7.625949], [1.60607, 10.195486, 10.685432], [4.340132, 1.01136, -0.018763], [4.339372, 1.001719, 3.05739], [4.331467, 0.992159, 6.091824], [4.339331, 0.996137, 9.153283], [-1.419709, 10.910023, 3.02847], [-1.431858, 10.891404, 6.091824], [-1.41722, 10.919714, 9.159841], [0.046488, 4.911085, 1.503195], [0.059233, 4.983225, 4.568868], [0.064066, 4.9996, 7.651297], [2.955828, 7.205, 1.587724], [2.974358, 7.239599, 4.568868], [2.979174, 7.232684, 7.604428], [2.962469, 7.203072, 10.600434], [0.147191, 1.767422, 12.202465], [0.15569, 1.751031, 15.25981], [0.156582, 1.759204, 18.321135], [2.744447, 1.8791, 12.187406], [2.73781, 1.855036, 15.25981], [2.739178, 1.857871, 18.328304], [2.686231, 1.891697, -0.019531], [0.131767, 5.764472, 12.238849], [0.111163, 5.748668, 15.25981], [0.108018, 5.757891, 18.299745], [2.886048, 6.205315, 12.153651], [2.839334, 6.156309, 15.25981], [2.845535, 6.1692, 18.340686], [2.896392, 6.204425, 0.039746], [0.209366, 10.106879, 12.187433], [0.220652, 10.139079, 15.25981], [0.221666, 10.128134, 18.311492], [2.796491, 10.177255, 12.197857], [2.793232, 10.243998, 15.25981], [2.802259, 10.218518, 18.312487], [2.794455, 10.17638, -0.006174], [4.310543, 0.039006, 10.724396], [4.319855, 0.100413, 13.72945], [4.320418, 0.114166, 16.79285], [4.322175, 0.061782, 19.798817], [1.435798, 3.712424, 13.727341], [1.427732, 3.70949, 16.79285], [1.435301, 3.72748, 19.835091], [4.38151, 4.018502, 10.667164], [4.348104, 3.973952, 13.729455], [4.347372, 3.974724, 16.79285], [4.351063, 3.96934, 19.845929], [-1.335806, 8.089889, 13.711136], [-1.339496, 8.087081, 16.79285], [-1.351926, 8.121347, 19.870673], [1.439229, 8.251598, 10.575874], [1.48469, 8.29584, 13.713696], [1.502512, 8.306429, 16.79285], [1.479636, 8.299307, 19.870961], [-1.372343, 11.883925, 13.725905], [-1.368802, 11.884297, 16.79285], [-1.377802, 11.877742, 19.847833], [2.966323, 4.045635, 12.189282], [2.952997, 4.006779, 15.25981], [2.952983, 4.019099, 18.318114], [0.008719, 7.923125, 12.143194], [0.035347, 7.94525, 15.25981], [0.025512, 7.941449, 18.334929], [-0.00542, 7.950473, 0.043343], [1.306878, 1.765381, 10.682448], [1.299413, 1.741765, 13.725917], [1.29917, 1.734338, 16.79285], [1.315634, 1.74114, 19.842786], [1.633707, 10.245345, 13.734151], [1.639493, 10.268427, 16.79285], [1.645636, 10.229424, 19.839112], [4.343285, 1.00565, 12.209186], [4.346973, 1.003498, 15.25981], [4.34945, 1.011202, 18.311952], [-1.402013, 10.954672, 12.213153], [-1.39159, 10.982185, 15.25981], [-1.389085, 10.968733, 18.317332], [-1.405204, 10.958972, -0.025897], [0.058379, 4.895686, 10.685589], [0.040514, 4.818281, 13.741967], [0.037476, 4.822029, 16.79285], [0.037505, 4.819622, 19.812701], [2.940888, 7.169033, 13.717804], [2.945384, 7.160057, 16.79285], [2.93827, 7.179603, 19.876045]]}}, "run_times": ["r²SCAN relaxation of a strained layer in the DFT code, 2 runs (20 atoms): 29 to 45 s each on 16 vCPUs (AMD EPYC, Intel Xeon).", "r²SCAN bands and permittivity of a strained layer in the DFT code, 2 runs (20 atoms): 126 to 127 s each on 16 vCPUs (AMD EPYC, Intel Xeon).", "r²SCAN, HSE06, dielectric-dependent hybrid and spin–orbit levels of a strained layer in the DFT code, 2 runs (20 atoms): 101 to 173 s each on 16 vCPUs (Intel Xeon).", "r²SCAN relaxation of the superlattice (140 atoms): 88 s on 16 vCPUs (AMD EPYC)."]}